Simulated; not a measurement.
{"formula": "Ca2LaAgSe4", "space_group": "P2/m", "property": "effective masses", "method": {"name": "r²SCAN+rVV10 without spin–orbit coupling or phonons, as the bare bands' conductivity masses, averaged over each edge's carriers at 300 K", "program": "The DFT code and BoltzTraP2 26.3.1", "known_error": "In our tests against HSE06 with spin–orbit coupling, r²SCAN's mean masses were 8% off for the electrons of 12 semiconductors and 13% off for the holes of nine, which were mostly too light."}, "notes": ["A carrier's mass is the harmonic mean over directions.", "The distance to the next band is the least at one k-point, among the states within 0.1 eV of the edge.", "Coordinates of k are in the reciprocal axes of the conventional cell.", "The remaining notes are on the crystal's structure and ground state.", "r²SCAN+rVV10 puts Cu's and Ag's filled d levels too high, so such a compound's gap is typically 0.6 to 1.1 eV too narrow, and can close."], "values": {"electron_mass_mₑ": 0.53, "electron_masses_by_direction_mₑ": {"along [101]": 0.35, "along b": 0.37, "at 2° from [10−1]": 8.3}, "electron_density_of_states_mass_mₑ": 0.93, "effective_density_of_conduction_states_at_300_K_per_cm3": 2.3e+19, "conduction_bottom_at": "Γ", "distance_to_the_next_conduction_band_eV": 1.27, "hole_mass_mₑ": 1.0, "hole_masses_by_direction_mₑ": {"along b": 0.56, "along [101]": 0.88, "along [10−1]": 13}, "hole_density_of_states_mass_mₑ": 2.2, "effective_density_of_valence_states_at_300_K_per_cm3": 8.1e+19, "valence_top_at": "zone-boundary point k = (0.5, 0, 0)", "distance_to_the_next_valence_band_eV": 0.05}, "structure": {"cell": {"a": 7.123, "b": 4.244, "c": 7.33, "beta": 109.55}, "sites": [["Ag", "1a", 0, 0, 0], ["Ca", "1f", 0, 0.5, 0.5], ["Ca", "1g", 0.5, 0, 0.5], ["La", "1e", 0.5, 0.5, 0], ["Se", "2m", 0.2476, 0, 0.744], ["Se", "2n", 0.2478, 0.5, 0.251]], "relaxed_in": "r²SCAN+rVV10", "starting_structure": "a calculated one from the Alexandria database"}, "ground_state": {"method": "r²SCAN+rVV10", "program": "dft", "energy_above_hull_meV_per_atom": 77, "magnetic_order": "none"}, "run_times": {"this_property": ["r²SCAN+rVV10 single point with band energies, 5 runs (8 atoms, 48 k-points): from 7 s (bands at 78 k-points) to 11 s (bands at 320 k-points) on 16 vCPUs (AMD EPYC), summing to 48 s.", "BoltzTraP2, band interpolation and Boltzmann transport (8 atoms, 3 bands, 586 irreducible k-points): 5 s on 4 vCPUs (AMD EPYC).", "Together these used 13 vCPU-minutes."]}}